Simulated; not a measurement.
{"fragment": "Mo((CH3)3CN)2(N(CH3)2)2", "formula": "MoC12H30N4", "covered_by": "CO*, 8 in the cell, or 4.6 a nm²", "face": "Mo(110)", "about": "Part of a network of reactions for the thermal atomic layer deposition of Mo on itself. The slab was cut from the crystal at rev-vdW-DF2's lattice (a = 3.149 Å), and is 6.7 Å thick, with its lowest 50% of atoms held. In rev-vdW-DF2's tests of this slab with Cl, CO and an adatom, a finer k-mesh than the energies' moved an energy of adsorption by up to 0.03 eV (1.5%), a wider cell (where the site was the same) by 0.02 eV (0.8%), and more held layers by 0.02 eV (0.9%), where the percentages are of those energies' mean size. ", "method": "Plane-wave PAW DFT in our DFT code. rev-vdW-DF2 made the structures and vibrations, from starts that learned potentials proposed, and r²SCAN+rVV10, optB88-vdW and RPBE are single points on those structures. optB88-vdW is close kin to rev-vdW-DF2, so their agreement shows little. RPBE has no dispersion, so it binds large fragments too weakly, to the slab and to each other. A star marks what is adsorbed. Energies are electronic, with no zero-point energy unless they say so. PET-MAD ran with D3 dispersion. The slab is Mo100, with its lowest 50 atoms held, in a cell of 1.75 nm² by 25 Å, with a dipole correction. Its k-mesh is 2×2 shifted for structures and 3×3 for energies, which are extrapolated from a Gaussian smearing of 0.2 eV. Each energy had a search for lower electronic states. rev-vdW-DF2's also tested for a magnet, and the other methods have spin only where it found one. In a bond or a structure the slab's atoms are marked (s) and the layer's (l), and z is from the slab's highest atom under the layer alone. Atoms count as bonded within 1.22 times the sum of their covalent radii plus 0.1 Å, and hollows of different stacking aren't told apart. Wavenumbers are with the slab held still, so by the reduced mass the stretch of a bond to one of its atoms is too low, by up to about half where that atom is much the lighter. The layer is held still too, so the stretch of a heavy atom's bond to one of its light atoms can be several times too low. The layer's copies are spectators, and whatever the equation names is added to them. Every structure has that same count, which stay whole on the slab but are arranged anew, and its energy is taken against the layer alone, as its own search arranged it, which needn't be the lowest way. What is added can squeeze the spectators into the rest of a small cell, which can cost more than on a wide face at this coverage. Only a metal atom that is added, bare or in a complex, may bond to spectators, and not if one of its ligands is their like. Any other bond to one counts as another species, and so as another step. Whether such a layer would form, or last at a process's temperature, isn't tested here.", "the_layer_alone_in_rev-vdW-DF2": {"copies_by_their_bonds": {"C to 3 Mo; O to 1 Mo": 5, "C to 3 Mo; O to 2 Mo": 2, "C to 2 Mo": 1}}, "known_errors": ["Against 9 binding energies of H, O and small molecules on Ru, Rh and Ir, derived from measurements, the mean absolute error was 0.33 eV (29% of the mean size) in rev-vdW-DF2, 0.49 (43%) in r²SCAN+rVV10, 0.33 (29%) in optB88-vdW and 0.29 (25%) in RPBE. In rev-vdW-DF2, all of them were too strong. RPBE's error is mostly that of NH₃ and two alkanes, which it binds too weakly or not at all. In rev-vdW-DF2, 7 differences between them of over 0.2 eV (0.61 on average) were 25% off, and 100% had the right sign. So rev-vdW-DF2 missed our pass mark (0.2 eV and 25%, with differences under 50% off and 85% right in sign). Trends between faces are barely tested. No measured case had a halogen, a precursor or a large ligand, or was on Mo or a compound.", "In all 26 whole reactions that were checked against tabulated enthalpies (of metal halides, carbonyls and RuO₄), all four methods put the way from the gaseous precursor to the film too far uphill, by a mean 1.6 to 1.9 eV a molecule (47% to 57% of the mean size). Their spread doesn't show this error, and how it's shared among the steps is unknown.", "That check is of clean faces. Among spectators only two values were checked, water's binding among O on Ru and CO's barrier to burning among O on Rh (with 0.44 of a layer, against the measured 0.5), and the mean absolute error was 0.18 eV (20% of the mean size) in rev-vdW-DF2, 0.33 (37%) in r²SCAN+rVV10, 0.18 (21%) in optB88-vdW and 0.27 (30%) in RPBE. These are too few for a pass.", "A lower arrangement may exist. A fragment that is no step's reactant has seldom had such a start.", "Of 161 random states and tops on covered faces, a search twice as long from another seed found one lower by over 0.1 eV for 29 (18%), by 1.12 eV at most, and only a higher one for 25. It found one for 1 of the 2 that had none.", "In 14 random cases with no spin in the narrower cells, VASP's r²SCAN+rVV10 gave the saddles' heights over their two ends within 0.008 eV of this program's on average (1.0% of their mean size), and 0.04 eV at worst."], "search": "The learned potential PET-MAD relaxed 56 starts, and then 48 changes to the lowest. The starts brought the free molecule down onto the layer or into a hole in it, or took its poses from the clean face, so a lower form may lie behind a barrier. Some were set aside, as it broke up (3 starts). Another learned potential relaxed the lowest again. DFT relaxed 4 of the proposed structures.", "reaction": "Mo((CH3)3CN)2(N(CH3)2)2(g) → Mo((CH3)3CN)2(N(CH3)2)2*", "its_energy_eV": {"covered": {"rev-vdW-DF2": -4.7, "r²SCAN+rVV10": -5.1, "optB88-vdW": -5.01, "RPBE": -0.14, "range": "4.96 eV, 133% of their mean size (0.40 eV without RPBE)", "signs": "agree"}, "clean": {"rev-vdW-DF2": -4.68, "r²SCAN+rVV10": -5.28, "optB88-vdW": -4.69, "RPBE": -0.43}}, "rise_from_the_clean_face_eV": {"rev-vdW-DF2": -0.02, "r²SCAN+rVV10": 0.18, "optB88-vdW": -0.32, "RPBE": 0.29, "range": "0.61 eV, 301% of their mean size (0.50 eV without RPBE)", "signs": "differ"}, "in_rev-vdW-DF2": {"bonded": "Mo to 4 Mo; N to 1 Mo (×4)", "bonded_on_the_clean_face": "Mo to 4 Mo; N to 1 Mo (×4)", "bonds_to_the_slab_Å": {"Mo1–Mo(s)": [2.66, 2.66, 2.78, 2.85], "N15–Mo(s)": [1.96], "N29–Mo(s)": [1.98], "N34–Mo(s)": [2.2], "N43–Mo(s)": [2.21]}, "own_bonds_Å": {"C2–C6": 1.55, "C6–C7": 1.54, "C6–C11": 1.54, "Mo1–N15": 2.09, "C6–N15": 1.5, "C16–C20": 1.54, "C20–C21": 1.54, "C20–C25": 1.54, "Mo1–N29": 2.06, "C20–N29": 1.49, "Mo1–N34": 2.17, "C30–N34": 1.46, "N34–C35": 1.46, "Mo1–N43": 2.17, "C39–N43": 1.46, "N43–C44": 1.47}, "bader_charge_e": -1.2, "bader_charges_e": {"Mo1": 1.22, "C2": 0.02, "C6": 0.33, "C7": 0.01, "C11": 0.02, "N15": -1.1, "C16": 0.02, "C20": 0.34, "C21": 0.02, "C25": 0.02, "N29": -1.11, "C30": 0.28, "N34": -1.11, "C35": 0.28, "C39": 0.27, "N43": -1.1, "C44": 0.28}, "work_function_eV": {"the_layer_alone": 5.67, "with_it": 4.43}, "wavenumbers_cm-1": "65 73 87 89 100 108 110 135 138 144 175 176 182 189 202 205 208 212 220 239 249 253 257 261 271 274 279 288 292 306 313 320 323 337 345 362 369 403 411 427 435 499 500 508 514 522 535 546 554 764 770 874 883 884 890 893 894 924 928 930 946 976 994 997 998 999 1009 1046 1048 1094 1095 1111 1124 1127 1132 1168 1169 1172 1173 1181 1189 1310 1323 1330 1335 1350 1353 1355 1364 1376 1377 1379 1383 1390 1392 1397 1405 1406 1416 1420 1427 1428 1436 1438 1440 1440 1451 1461 1472 1477 1482 2768 2793 2812 2817 2857 2871 2878 2882 2894 2899 2923 2924 2926 2932 2939 2951 2953 2982 2987 2994 2996 2996 2999 3004 3008 3012 3066 3068 3071 3080", "to_the_nearest_spectators_Å": ["H33–C(l) 2.41", "H47–C(l) 2.43", "H13–C(l) 2.56"], "structure_Å": "Mo1 0.00 0.00 2.06; C2 -2.28 3.27 3.61; H3 -3.07 3.61 4.30; H4 -2.53 3.67 2.62; H5 -1.34 3.71 3.95; C6 -2.26 1.72 3.56; C7 -1.41 1.16 4.71; H8 -1.48 0.06 4.75; H9 -1.75 1.54 5.68; H10 -0.35 1.44 4.60; C11 -3.73 1.30 3.76; H12 -3.89 0.22 3.77; H13 -4.36 1.74 2.98; H14 -4.07 1.70 4.73; N15 -1.69 1.22 2.27; C16 3.94 -1.22 3.31; H17 4.05 -0.15 3.50; H18 4.41 -1.45 2.32; H19 4.53 -1.77 4.05; C20 2.48 -1.72 3.33; C21 2.55 -3.26 3.28; H22 1.59 -3.75 3.41; H23 3.24 -3.63 4.05; H24 3.00 -3.58 2.31; C25 1.82 -1.28 4.65; H26 2.37 -1.67 5.52; H27 0.78 -1.66 4.71; H28 1.79 -0.18 4.73; N29 1.69 -1.17 2.20; C30 0.67 3.09 2.54; H31 0.64 3.17 3.64; H32 -0.36 3.23 2.17; H33 1.32 3.92 2.20; N34 1.21 1.81 2.09; C35 2.60 1.78 2.54; H36 2.69 1.68 3.64; H37 3.12 2.72 2.28; H38 3.13 0.90 2.11; C39 -0.76 -3.08 2.53; H40 0.24 -3.28 2.06; H41 -1.47 -3.89 2.28; H42 -0.59 -3.14 3.62; N43 -1.26 -1.77 2.12; C44 -2.62 -1.66 2.66; H45 -2.61 -1.61 3.77; H46 -3.11 -0.74 2.29; H47 -3.22 -2.54 2.40; Mo(s) -1.83 1.30 0.32; Mo(s) -1.02 -1.29 -0.03; Mo(s) 0.87 1.38 -0.04; Mo(s) 1.71 -1.19 0.22; C(l) 2.65 5.84 1.62; C(l) -4.69 -4.34 1.67; C(l) -5.53 0.13 1.36"}, "run_times": ["a search for a fragment's layers with the learned potential PET-MAD (166 atoms): 9,360 s on 16 vCPUs (AMD EPYC).", "anneals by molecular dynamics, and relaxations with a learned potential, and not DFT (116 atoms): 78 s on one shared H100.", "relaxations with a learned potential, and not DFT, 2 runs (116 to 163 atoms): 2 s each on one shared H100.", "rev-vdW-DF2 relaxation of a slab in our DFT code, 8 runs (116 to 163 atoms): 185 to 693 s each on 16 vCPUs (AMD EPYC, Intel Xeon).", "rev-vdW-DF2 single point on a slab in our DFT code, with a search for lower electronic states, 4 runs (116 atoms): 101 to 1,274 s each on 16 vCPUs (AMD EPYC, Intel Xeon).", "a search for a fragment's poses with the learned potential PET-MAD (147 atoms): 1,526 s on 16 vCPUs (AMD EPYC).", "a search for a fragment's poses among spectators with the learned potential PET-MAD (163 atoms): 2,285 s on 16 vCPUs (AMD EPYC).", "r²SCAN+rVV10 single point on a slab in our DFT code, with a search for lower electronic states, 4 runs (116 to 163 atoms): 425 to 786 s each on 16 vCPUs (Intel Xeon).", "optB88-vdW single point on a slab in our DFT code, with a search for lower electronic states, 4 runs (116 to 163 atoms): 117 to 375 s each on 16 vCPUs (AMD EPYC, Intel Xeon).", "RPBE single point on a slab in our DFT code, with a search for lower electronic states, 4 runs (116 to 163 atoms): 134 to 299 s each on 16 vCPUs (AMD EPYC, Intel Xeon).", "a run of our DFT code that needed more memory, 3 runs (116 to 163 atoms): 222 to 1,101 s each on 16 vCPUs (AMD EPYC, Intel Xeon).", "rev-vdW-DF2 single point on a slab in our DFT code, with a search for lower electronic states, 3 runs (116 to 163 atoms): 284 to 442 s each on 32 vCPUs (AMD EPYC).", "rev-vdW-DF2 force constants of an adsorbate by finite differences in our DFT code, 8 runs (163 atoms): 1,440 to 4,441 s each on 16 vCPUs (AMD EPYC, Intel Xeon).", "rev-vdW-DF2 relaxation with a molecule's height held in our DFT code, with the learned potential PET-MAD choosing the steps (163 atoms): 703 s on 16 vCPUs (AMD EPYC)."]}